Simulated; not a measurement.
{"material": "amorphous TaYO₄ on GaSb", "family": "amorphous insulators on silicon, germanium and other cubic channels", "design": {"channel": "GaSb", "host": "Y", "guest": "Ta", "share": 0.5, "nitrogen": 0}, "what": "one periodic stack of amorphous TaYO₄ and GaSb(001), with two interfaces", "formula": "Ga48Ta25Y25O112Sb40", "method": "A stack is periodic, with two abrupt interfaces on GaSb(001), and has no native oxide, interlayer, hydrogen or fixed charge. Both of the channel's faces end in Ga. The insulator has just enough extra anions to take the electrons of the faces' cut bonds. The insulator was melted and quenched between the faces by the learned potential PET-MAD, with every mass set to 25 u, under restraints that keep the channel whole, its back bonds free of anions, the anions apart and the film unpolarised. Then r²SCAN relaxed it for up to about eight steps at one k-point, with the channel's inner planes held, and lined up the two sides by the potentials at their atoms. The insulator's edges are medians over 6 cells of the glass alone, which PET-MAD quenched and r²SCAN relaxed. They are from PBE0 with 1/ε∞ of exact exchange, in one snapshot of PET-MAD's zero-point and 300 K vibrations. The channel's edges are HSE06's at r²SCAN's lattice, with the valence edge raised as spin–orbit coupling raises r²SCAN's. The code is our DFT code, but for the channel's lattice and spin–orbit shift and the glass's ε∞, which are VASP's.", "check_against_measurements": {"summary": "This method failed its check, against internal photoemission from one group on 12 channels and photoemission from seven groups on silicon. Between channels, a change in the insulator's conduction edge over the channel's valence edge was 0.68 eV off (root mean square), where 0.5 was allowed and predicting no change gives 0.70. A change of insulator was 0.69 eV off for electrons, against 0.64, and 0.87 for holes, against 0.92. Without silica, both were about twice as far off as predicting no change. Against internal photoemission, the conduction edges of insulators other than silica lay 0.5 eV too low on silicon, on average, and 0.5 eV too high on germanium. Barriers for holes were 0.7 eV too high on average, and Al₂O₃'s and HfO₂'s on silicon 0.9 to 2.3 eV too high. Nine of the alloy channels weren't compared, SiGe among them. The channel's gap, which the barrier for electrons subtracts, is unchecked, as are the density, the permittivity and the bonds.", "properties": {}}, "caveats": ["The potential feels no long-range field, and it sets where the ions near the interface end up, and so the interface's dipole. Melting eight pairs again in r²SCAN moved their mean barriers by up to 0.7 eV, and the standard errors leave that out.", "A stack has a gap if r²SCAN gives it over 0.3 eV at its one k-point. The others are averaged in, and the mean is unsound if they are the majority.", "By our own rule, a cell is partly crystallised if its cations' strongest Bragg peak is over half a perfect crystal's. Glassy ones have 0.15 to 0.4 of it, and some lie between.", "The hybrid's gaps of these glasses can miss those of real films by about 2 eV either way. Silica's is 9.9 eV against a measured 8.9 (Afanas'ev and Stesmans, 2000)."], "this_stack": {"electron_barrier_ev": 2.318, "hole_barrier_ev": 3.099, "r2scan_gap_at_one_k_point_ev": 1.015}, "mean_of_all_stacks": {"electron_barrier_ev": 1.841, "hole_barrier_ev": 3.574, "percent_with_a_gap": 100.0}, "partly_crystallised": false, "strongest_bragg_peak_of_the_cations": 0.21, "mean_atom_of_the_channel_faces": {"bonds_to_insulator_anions": 2.0, "bonds_to_insulator_cations": 0.062, "bonds_along_the_face": 0.0, "share_with_under_four_bonds": 0.0}, "largest_force_left_ev_angstrom": 0.106, "quench_ps": 13.8, "structure_from_learned_potential": {"lattice_angstrom": [[12.272, 0.0, 0.0], [0.0, 12.272, 0.0], [0.0, 0.0, 33.187]], "sites_fractional": [["Ga", 0.027, 0.0055, 0.4604], ["Ga", 0.2758, 0.2475, 0.4702], ["Ga", 0.0415, 0.5402, 0.4769], ["Ga", 0.2584, 0.7567, 0.4524], ["Ga", 0.4611, 0.9517, 0.4578], ["Ga", 0.7565, 0.2449, 0.4614], ["Ga", 0.5148, 0.5228, 0.4629], ["Ga", 0.7429, 0.7078, 0.468], ["Sb", 0.1342, 0.3774, 0.4243], ["Sb", 0.3797, 0.1213, 0.4155], ["Sb", 0.1316, 0.8808, 0.4088], ["Sb", 0.3772, 0.618, 0.4131], ["Sb", 0.6249, 0.3739, 0.4191], ["Sb", 0.8698, 0.1084, 0.4161], ["Sb", 0.6305, 0.861, 0.4208], ["Sb", 0.8875, 0.6154, 0.4203], ["Ga", 0.0003, 0.2494, 0.3741], ["Ga", 0.2555, 0.0076, 0.3666], ["Ga", 0.9963, 0.7485, 0.3703], ["Ga", 0.2459, 0.4929, 0.3705], ["Ga", 0.502, 0.2508, 0.3705], ["Ga", 0.7414, 0.9916, 0.3704], ["Ga", 0.5035, 0.7498, 0.3705], ["Ga", 0.7527, 0.4994, 0.3719], ["Sb", 0.125, 0.125, 0.3236], ["Sb", 0.375, 0.375, 0.3236], ["Sb", 0.125, 0.625, 0.3236], ["Sb", 0.375, 0.875, 0.3236], ["Sb", 0.625, 0.125, 0.3236], ["Sb", 0.875, 0.375, 0.3236], ["Sb", 0.625, 0.625, 0.3236], ["Sb", 0.875, 0.875, 0.3236], ["Ga", 0.0, 0.0, 0.2773], ["Ga", 0.25, 0.25, 0.2773], ["Ga", 0.0, 0.5, 0.2773], ["Ga", 0.25, 0.75, 0.2773], ["Ga", 0.5, 0.0, 0.2773], ["Ga", 0.75, 0.25, 0.2773], ["Ga", 0.5, 0.5, 0.2773], ["Ga", 0.75, 0.75, 0.2773], ["Sb", 0.125, 0.375, 0.2311], ["Sb", 0.375, 0.125, 0.2311], ["Sb", 0.125, 0.875, 0.2311], ["Sb", 0.375, 0.625, 0.2311], ["Sb", 0.625, 0.375, 0.2311], ["Sb", 0.875, 0.125, 0.2311], ["Sb", 0.625, 0.875, 0.2311], ["Sb", 0.875, 0.625, 0.2311], ["Ga", 0.0, 0.25, 0.1849], ["Ga", 0.25, 0.0, 0.1849], ["Ga", 0.0, 0.75, 0.1849], ["Ga", 0.25, 0.5, 0.1849], ["Ga", 0.5, 0.25, 0.1849], ["Ga", 0.75, 0.0, 0.1849], ["Ga", 0.5, 0.75, 0.1849], ["Ga", 0.75, 0.5, 0.1849], ["Sb", 0.125, 0.125, 0.1387], ["Sb", 0.375, 0.375, 0.1387], ["Sb", 0.125, 0.625, 0.1387], ["Sb", 0.375, 0.875, 0.1387], ["Sb", 0.625, 0.125, 0.1387], ["Sb", 0.875, 0.375, 0.1387], ["Sb", 0.625, 0.625, 0.1387], ["Sb", 0.875, 0.875, 0.1387], ["Ga", 0.0027, 0.0013, 0.0916], ["Ga", 0.2481, 0.2526, 0.0897], ["Ga", 0.0052, 0.4973, 0.0924], ["Ga", 0.2436, 0.7584, 0.0923], ["Ga", 0.4978, 0.0035, 0.0912], ["Ga", 0.7443, 0.2528, 0.0934], ["Ga", 0.4969, 0.4994, 0.0891], ["Ga", 0.7458, 0.752, 0.0924], ["Sb", 0.1271, 0.3818, 0.0412], ["Sb", 0.3736, 0.1249, 0.0416], ["Sb", 0.1348, 0.891, 0.0424], ["Sb", 0.3663, 0.6383, 0.0465], ["Sb", 0.6143, 0.3555, 0.0434], ["Sb", 0.8745, 0.1334, 0.0493], ["Sb", 0.6202, 0.8788, 0.0447], ["Sb", 0.8812, 0.6289, 0.0501], ["Ga", 0.9769, 0.2695, 0.0009], ["Ga", 0.2749, 0.9976, 0.9866], ["Ga", 0.9811, 0.7798, 0.0069], ["Ga", 0.243, 0.525, 0.9957], ["Ga", 0.5083, 0.2146, 0.9882], ["Ga", 0.776, 0.9846, 0.0061], ["Ga", 0.464, 0.7859, 0.9998], ["Ga", 0.7367, 0.5082, 0.0137], ["O", 0.3119, 0.5319, 0.5776], ["O", 0.4748, 0.0395, 0.6445], ["O", 0.8164, 0.2697, 0.5796], ["O", 0.3735, 0.7953, 0.7576], ["O", 0.8875, 0.6323, 0.7151], ["O", 0.0372, 0.7938, 0.7413], ["O", 0.2495, 0.3876, 0.9101], ["Y", 0.6239, 0.6189, 0.5454], ["O", 0.8209, 0.991, 0.8065], ["O", 0.6168, 0.6084, 0.0025], ["O", 0.5268, 0.6098, 0.6093], ["Ta", 0.842, 0.0292, 0.6475], ["O", 0.9386, 0.568, 0.9183], ["O", 0.8912, 0.1148, 0.5251], ["O", 0.5985, 0.765, 0.7692], ["O", 0.0714, 0.9634, 0.9146], ["O", 0.8794, 0.3552, 0.6584], ["O", 0.7506, 0.5138, 0.9576], ["Ta", 0.4326, 0.0606, 0.7041], ["O", 0.0426, 0.8985, 0.505], ["O", 0.5756, 0.7421, 0.8517], ["Y", 0.7392, 0.6457, 0.7559], ["O", 0.1977, 0.1681, 0.6286], ["O", 0.5992, 0.3137, 0.8124], ["O", 0.2507, 0.3318, 0.5638], ["O", 0.1369, 0.7897, 0.8167], ["O", 0.0271, 0.9749, 0.8299], ["Ta", 0.7159, 0.763, 0.8645], ["O", 0.4743, 0.2748, 0.9399], ["O", 0.5403, 0.9565, 0.7186], ["Y", 0.9447, 0.8345, 0.799], ["O", 0.3834, 0.1378, 0.5781], ["O", 0.4769, 0.517, 0.5186], ["O", 0.6987, 0.0871, 0.651], ["O", 0.0605, 0.154, 0.4786], ["O", 0.7586, 0.487, 0.7903], ["O", 0.3667, 0.4838, 0.9687], ["O", 0.2364, 0.0894, 0.9425], ["O", 0.8001, 0.7282, 0.8194], ["Ta", 0.0867, 0.742, 0.6298], ["Ta", 0.8697, 0.4272, 0.9219], ["Y", 0.1194, 0.4632, 0.5803], ["Y", 0.5041, 0.7805, 0.7087], ["O", 0.4761, 0.0131, 0.5084], ["O", 0.6798, 0.1494, 0.75], ["O", 0.814, 0.2307, 0.8203], ["O", 0.6471, 0.1376, 0.8877], ["Y", 0.3718, 0.782, 0.9121], ["O", 0.0001, 0.8156, 0.5761], ["Ta", 0.3811, 0.4723, 0.912], ["Y", 0.2478, 0.6449, 0.8321], ["Y", 0.9052, 0.8964, 0.9246], ["O", 0.1105, 0.3367, 0.7939], ["O", 0.2326, 0.785, 0.5414], ["Ta", 0.0904, 0.754, 0.5296], ["Ta", 0.2334, 0.1725, 0.5723], ["O", 0.4846, 0.2119, 0.6907], ["O", 0.8646, 0.3111, 0.7448], ["O", 0.9461, 0.1133, 0.8828], ["O", 0.4203, 0.1342, 0.8571], ["O", 0.8797, 0.8837, 0.9919], ["O", 0.5115, 0.9495, 0.8096], ["O", 0.3478, 0.8611, 0.4767], ["O", 0.6195, 0.6223, 0.4766], ["O", 0.9971, 0.156, 0.7853], ["O", 0.2484, 0.4681, 0.8198], ["O", 0.0815, 0.2151, 0.7083], ["Ta", 0.6291, 0.0229, 0.9199], ["O", 0.5466, 0.5018, 0.9182], ["O", 0.1102, 0.5735, 0.8685], ["O", 0.5157, 0.728, 0.9486], ["O", 0.1829, 0.0155, 0.5725], ["O", 0.9755, 0.3582, 0.8918], ["Y", 0.5758, 0.9398, 0.6099], ["Ta", 0.9051, 0.1088, 0.8264], ["O", 0.4175, 0.1196, 0.7561], ["Y", 0.595, 0.3143, 0.8805], ["O", 0.3312, 0.3802, 0.7461], ["O", 0.3607, 0.7194, 0.6759], ["O", 0.9965, 0.0475, 0.6259], ["O", 0.9358, 0.6969, 0.6435], ["O", 0.2128, 0.6024, 0.7595], ["O", 0.0589, 0.3994, 0.5163], ["O", 0.1889, 0.7666, 0.8975], ["O", 0.4225, 0.6229, 0.806], ["O", 0.6119, 0.1148, 0.5748], ["O", 0.9889, 0.628, 0.5209], ["O", 0.3871, 0.3257, 0.4995], ["Y", 0.1261, 0.3872, 0.8613], ["O", 0.2558, 0.9746, 0.8606], ["Y", 0.7399, 0.2409, 0.6948], ["Ta", 0.123, 0.8826, 0.8611], ["Ta", 0.76, 0.1483, 0.5558], ["O", 0.9296, 0.4903, 0.5991], ["O", 0.885, 0.3564, 0.9724], ["Ta", 0.4126, 0.9869, 0.8505], ["O", 0.7491, 0.3924, 0.891], ["O", 0.218, 0.8257, 0.6218], ["O", 0.7175, 0.7171, 0.5975], ["O", 0.0974, 0.3998, 0.6382], ["O", 0.4857, 0.3336, 0.5762], ["O", 0.824, 0.8199, 0.7441], ["Ta", 0.0168, 0.2833, 0.7505], ["Y", 0.8751, 0.6519, 0.5757], ["O", 0.4286, 0.3683, 0.8725], ["O", 0.2607, 0.1496, 0.5129], ["O", 0.8378, 0.8925, 0.6705], ["O", 0.1126, 0.6472, 0.5827], ["Y", 0.3311, 0.222, 0.9043], ["O", 0.3575, 0.8744, 0.9712], ["Y", 0.9843, 0.5084, 0.6726], ["O", 0.6794, 0.1899, 0.5068], ["O", 0.8693, 0.3113, 0.489], ["Ta", 0.9253, 0.7802, 0.7024], ["O", 0.9784, 0.7979, 0.8735], ["O", 0.73, 0.9046, 0.8846], ["Y", 0.1756, 0.9911, 0.6461], ["O", 0.1468, 0.6767, 0.4796], ["O", 0.155, 0.5904, 0.9563], ["Y", 0.3582, 0.7033, 0.6104], ["O", 0.73, 0.4946, 0.5675], ["O", 0.7512, 0.5398, 0.6465], ["Y", 0.4855, 0.2812, 0.7549], ["Ta", 0.7835, 0.4143, 0.6141], ["Ta", 0.9952, 0.2545, 0.5134], ["O", 0.1601, 0.2064, 0.8786], ["O", 0.5875, 0.8041, 0.6506], ["Y", 0.2253, 0.7415, 0.7202], ["Ta", 0.6422, 0.6558, 0.642], ["Ta", 0.0843, 0.1192, 0.9151], ["O", 0.0579, 0.2108, 0.5651], ["O", 0.5606, 0.0805, 0.9646], ["O", 0.3488, 0.6095, 0.8909], ["O", 0.3715, 0.8118, 0.8458], ["O", 0.6689, 0.3228, 0.6365], ["O", 0.629, 0.6469, 0.7007], ["Y", 0.527, 0.2083, 0.6268], ["O", 0.7673, 0.7146, 0.522], ["O", 0.81, 0.0173, 0.5866], ["Ta", 0.4681, 0.7608, 0.8022], ["O", 0.0318, 0.1808, 0.9608], ["O", 0.492, 0.9437, 0.8976], ["O", 0.7305, 0.6856, 0.9125], ["Ta", 0.7313, 0.341, 0.7839], ["O", 0.6481, 0.3576, 0.7357], ["Ta", 0.6247, 0.6066, 0.9465], ["Y", 0.6598, 0.9907, 0.7688], ["Ta", 0.3854, 0.4182, 0.5497], ["O", 0.003, 0.7613, 0.952], ["Y", 0.4928, 0.1783, 0.5253], ["Y", 0.333, 0.9333, 0.5407], ["Y", 0.9968, 0.9999, 0.562], ["Ta", 0.0696, 0.6523, 0.9164], ["O", 0.4439, 0.8454, 0.5805], ["O", 0.1337, 0.6415, 0.6689], ["O", 0.2973, 0.9926, 0.6941], ["O", 0.0727, 0.4305, 0.7293], ["O", 0.7616, 0.0081, 0.9498], ["O", 0.8872, 0.1385, 0.6822], ["Ta", 0.2097, 0.448, 0.7655], ["O", 0.0557, 0.8583, 0.6695], ["Y", 0.0295, 0.2376, 0.6457]]}, "structure_after_r2scan": {"lattice_angstrom": [[12.272, 0.0, 0.0], [0.0, 12.272, 0.0], [0.0, 0.0, 33.187]], "sites_fractional": [["Ga", 0.0381, 0.0022, 0.4623], ["Ga", 0.272, 0.2345, 0.4732], ["Ga", 0.0498, 0.5682, 0.4678], ["Ga", 0.2678, 0.7631, 0.4489], ["Ga", 0.468, 0.9547, 0.4583], ["Ga", 0.7644, 0.2414, 0.4624], ["Ga", 0.5218, 0.5214, 0.4621], ["Ga", 0.7439, 0.7105, 0.4663], ["Sb", 0.138, 0.3824, 0.4284], ["Sb", 0.3813, 0.1228, 0.4164], ["Sb", 0.1349, 0.883, 0.4076], ["Sb", 0.3826, 0.6163, 0.4129], ["Sb", 0.6325, 0.3721, 0.42], ["Sb", 0.8762, 0.104, 0.4177], ["Sb", 0.6327, 0.8628, 0.4205], ["Sb", 0.8875, 0.624, 0.4172], ["Ga", 0.0017, 0.2515, 0.3757], ["Ga", 0.2588, 0.0111, 0.3662], ["Ga", 0.9991, 0.7529, 0.3686], ["Ga", 0.2465, 0.4929, 0.3711], ["Ga", 0.5043, 0.2528, 0.3709], ["Ga", 0.7446, 0.9934, 0.3703], ["Ga", 0.5057, 0.7507, 0.3701], ["Ga", 0.7538, 0.4995, 0.371], ["Sb", 0.125, 0.125, 0.3236], ["Sb", 0.375, 0.375, 0.3236], ["Sb", 0.125, 0.625, 0.3236], ["Sb", 0.375, 0.875, 0.3236], ["Sb", 0.625, 0.125, 0.3236], ["Sb", 0.875, 0.375, 0.3236], ["Sb", 0.625, 0.625, 0.3236], ["Sb", 0.875, 0.875, 0.3236], ["Ga", 0.0, 0.0, 0.2773], ["Ga", 0.25, 0.25, 0.2773], ["Ga", 0.0, 0.5, 0.2773], ["Ga", 0.25, 0.75, 0.2773], ["Ga", 0.5, 0.0, 0.2773], ["Ga", 0.75, 0.25, 0.2773], ["Ga", 0.5, 0.5, 0.2773], ["Ga", 0.75, 0.75, 0.2773], ["Sb", 0.125, 0.375, 0.2311], ["Sb", 0.375, 0.125, 0.2311], ["Sb", 0.125, 0.875, 0.2311], ["Sb", 0.375, 0.625, 0.2311], ["Sb", 0.625, 0.375, 0.2311], ["Sb", 0.875, 0.125, 0.2311], ["Sb", 0.625, 0.875, 0.2311], ["Sb", 0.875, 0.625, 0.2311], ["Ga", 0.0, 0.25, 0.1849], ["Ga", 0.25, 0.0, 0.1849], ["Ga", 0.0, 0.75, 0.1849], ["Ga", 0.25, 0.5, 0.1849], ["Ga", 0.5, 0.25, 0.1849], ["Ga", 0.75, 0.0, 0.1849], ["Ga", 0.5, 0.75, 0.1849], ["Ga", 0.75, 0.5, 0.1849], ["Sb", 0.125, 0.125, 0.1387], ["Sb", 0.375, 0.375, 0.1387], ["Sb", 0.125, 0.625, 0.1387], ["Sb", 0.375, 0.875, 0.1387], ["Sb", 0.625, 0.125, 0.1387], ["Sb", 0.875, 0.375, 0.1387], ["Sb", 0.625, 0.625, 0.1387], ["Sb", 0.875, 0.875, 0.1387], ["Ga", 0.0026, 0.0011, 0.092], ["Ga", 0.2481, 0.2521, 0.0895], ["Ga", 0.0053, 0.496, 0.0927], ["Ga", 0.2445, 0.7575, 0.0924], ["Ga", 0.4963, 0.0041, 0.0912], ["Ga", 0.7437, 0.2525, 0.0936], ["Ga", 0.4955, 0.4989, 0.0889], ["Ga", 0.7448, 0.752, 0.0926], ["Sb", 0.1249, 0.379, 0.0412], ["Sb", 0.3688, 0.1207, 0.0412], ["Sb", 0.1321, 0.8881, 0.0428], ["Sb", 0.3628, 0.6338, 0.0461], ["Sb", 0.6102, 0.3514, 0.0433], ["Sb", 0.871, 0.1292, 0.05], ["Sb", 0.616, 0.876, 0.0447], ["Sb", 0.8772, 0.6249, 0.0509], ["Ga", 0.9761, 0.2615, 0.0022], ["Ga", 0.269, 0.9899, 0.9866], ["Ga", 0.9761, 0.7767, 0.0093], ["Ga", 0.2361, 0.5229, 0.9951], ["Ga", 0.5017, 0.2121, 0.9879], ["Ga", 0.7712, 0.9823, 0.0067], ["Ga", 0.461, 0.7805, 0.0004], ["Ga", 0.7317, 0.5053, 0.0154], ["O", 0.3173, 0.5245, 0.5756], ["O", 0.4874, 0.0317, 0.6465], ["O", 0.83, 0.2641, 0.5768], ["O", 0.3734, 0.7823, 0.7565], ["O", 0.8925, 0.6148, 0.7136], ["O", 0.0418, 0.7714, 0.7424], ["O", 0.2456, 0.3766, 0.9108], ["Y", 0.6309, 0.6148, 0.5437], ["O", 0.797, 0.9945, 0.8063], ["O", 0.6128, 0.6045, 0.0034], ["O", 0.532, 0.6065, 0.6075], ["Ta", 0.8488, 0.0227, 0.6497], ["O", 0.9308, 0.5582, 0.9202], ["O", 0.8963, 0.099, 0.5251], ["O", 0.592, 0.7333, 0.7696], ["O", 0.0617, 0.9553, 0.9146], ["O", 0.8863, 0.3504, 0.6566], ["O", 0.7457, 0.5071, 0.9592], ["Ta", 0.4453, 0.0567, 0.7031], ["O", 0.0611, 0.8967, 0.5074], ["O", 0.5686, 0.733, 0.8526], ["Y", 0.7412, 0.6285, 0.7546], ["O", 0.2088, 0.1578, 0.6316], ["O", 0.6007, 0.3095, 0.8103], ["O", 0.2621, 0.3196, 0.5675], ["O", 0.1271, 0.7764, 0.8188], ["O", 0.0068, 0.9542, 0.8317], ["Ta", 0.7095, 0.7553, 0.8647], ["O", 0.465, 0.2727, 0.94], ["O", 0.5504, 0.9499, 0.7196], ["Y", 0.9454, 0.8092, 0.7992], ["O", 0.3956, 0.1295, 0.5811], ["O", 0.4873, 0.5081, 0.5179], ["O", 0.7065, 0.0841, 0.6539], ["O", 0.078, 0.1472, 0.4805], ["O", 0.7683, 0.4754, 0.7906], ["O", 0.3607, 0.4757, 0.9698], ["O", 0.2301, 0.0802, 0.9423], ["O", 0.7968, 0.7157, 0.821], ["Ta", 0.0912, 0.7341, 0.6296], ["Ta", 0.8643, 0.4165, 0.9246], ["Y", 0.1306, 0.4569, 0.5801], ["Y", 0.5116, 0.7729, 0.7089], ["O", 0.4896, 0.004, 0.5105], ["O", 0.6897, 0.1728, 0.7499], ["O", 0.8149, 0.2259, 0.8198], ["O", 0.6394, 0.1291, 0.8865], ["Y", 0.3651, 0.7686, 0.9135], ["O", 0.0109, 0.8084, 0.5769], ["Ta", 0.3787, 0.4598, 0.9134], ["Y", 0.2415, 0.6342, 0.8339], ["Y", 0.8966, 0.8856, 0.9266], ["O", 0.1098, 0.3221, 0.7943], ["O", 0.2492, 0.7736, 0.5427], ["Ta", 0.1053, 0.7497, 0.5306], ["Ta", 0.2436, 0.1628, 0.5758], ["O", 0.4806, 0.2105, 0.6887], ["O", 0.8723, 0.3058, 0.7438], ["O", 0.9402, 0.1063, 0.882], ["O", 0.4108, 0.1182, 0.8563], ["O", 0.8766, 0.8825, 0.9935], ["O", 0.5006, 0.9318, 0.8103], ["O", 0.3521, 0.8655, 0.4757], ["O", 0.62, 0.6272, 0.4761], ["O", 0.9926, 0.1386, 0.7843], ["O", 0.2391, 0.4592, 0.8206], ["O", 0.0898, 0.2014, 0.7089], ["Ta", 0.6222, 0.0162, 0.9198], ["O", 0.5424, 0.4945, 0.9192], ["O", 0.1026, 0.5643, 0.8699], ["O", 0.5104, 0.7203, 0.9499], ["O", 0.1971, 0.0037, 0.5764], ["O", 0.9732, 0.348, 0.8959], ["Y", 0.5828, 0.933, 0.6082], ["Ta", 0.8971, 0.0966, 0.8257], ["O", 0.4642, 0.1142, 0.7577], ["Y", 0.5913, 0.3061, 0.8783], ["O", 0.333, 0.3722, 0.747], ["O", 0.3704, 0.7103, 0.6748], ["O", 0.0073, 0.0333, 0.6297], ["O", 0.9411, 0.6915, 0.6435], ["O", 0.213, 0.5904, 0.7588], ["O", 0.0752, 0.3699, 0.5236], ["O", 0.1837, 0.7594, 0.8987], ["O", 0.413, 0.6102, 0.8081], ["O", 0.6218, 0.1071, 0.5755], ["O", 0.0047, 0.6235, 0.5192], ["O", 0.3851, 0.3196, 0.5002], ["Y", 0.1201, 0.3787, 0.8626], ["O", 0.2444, 0.9627, 0.8604], ["Y", 0.7529, 0.247, 0.6917], ["Ta", 0.1152, 0.8715, 0.8631], ["Ta", 0.7685, 0.1411, 0.5552], ["O", 0.9389, 0.487, 0.5986], ["O", 0.8809, 0.3493, 0.9755], ["Ta", 0.4035, 0.9701, 0.8513], ["O", 0.7441, 0.3785, 0.8941], ["O", 0.2251, 0.8167, 0.6242], ["O", 0.725, 0.7123, 0.5956], ["O", 0.105, 0.3881, 0.6372], ["O", 0.4946, 0.3256, 0.5748], ["O", 0.8302, 0.7951, 0.7453], ["Ta", 0.0208, 0.2669, 0.7507], ["Y", 0.8822, 0.6457, 0.5723], ["O", 0.4243, 0.3581, 0.8723], ["O", 0.2806, 0.1337, 0.5162], ["O", 0.85, 0.8877, 0.6745], ["O", 0.1228, 0.6422, 0.5821], ["Y", 0.3256, 0.2113, 0.9034], ["O", 0.3526, 0.8665, 0.9721], ["Y", 0.9931, 0.4977, 0.672], ["O", 0.685, 0.1849, 0.5074], ["O", 0.8808, 0.3011, 0.4899], ["Ta", 0.931, 0.7646, 0.7031], ["O", 0.9767, 0.7758, 0.8787], ["O", 0.724, 0.8967, 0.8852], ["Y", 0.1837, 0.9808, 0.6489], ["O", 0.155, 0.687, 0.4771], ["O", 0.1474, 0.5881, 0.9566], ["Y", 0.3615, 0.698, 0.6082], ["O", 0.7434, 0.4917, 0.5641], ["O", 0.7531, 0.5325, 0.643], ["Y", 0.4949, 0.2883, 0.7509], ["Ta", 0.7939, 0.4106, 0.6108], ["Ta", 0.0024, 0.2408, 0.5162], ["O", 0.1546, 0.1977, 0.8789], ["O", 0.5974, 0.8014, 0.6504], ["Y", 0.23, 0.7253, 0.7178], ["Ta", 0.6472, 0.6527, 0.6401], ["Ta", 0.0759, 0.112, 0.9151], ["O", 0.0674, 0.1825, 0.5674], ["O", 0.5542, 0.0791, 0.9636], ["O", 0.3418, 0.5964, 0.8926], ["O", 0.3645, 0.7992, 0.847], ["O", 0.6788, 0.3173, 0.6331], ["O", 0.6356, 0.6397, 0.6983], ["Y", 0.5357, 0.2035, 0.626], ["O", 0.7768, 0.7073, 0.52], ["O", 0.8195, 0.0143, 0.5897], ["Ta", 0.4637, 0.7456, 0.8022], ["O", 0.0249, 0.1695, 0.9619], ["O", 0.4853, 0.9345, 0.8987], ["O", 0.725, 0.6812, 0.9137], ["Ta", 0.7351, 0.3308, 0.7816], ["O", 0.6539, 0.3678, 0.7328], ["Ta", 0.6208, 0.6001, 0.9472], ["Y", 0.6311, 0.025, 0.7732], ["Ta", 0.3932, 0.4104, 0.5486], ["O", 0.9951, 0.7535, 0.955], ["Y", 0.4963, 0.171, 0.5257], ["Y", 0.3397, 0.9298, 0.54], ["Y", 0.0085, 0.9948, 0.5646], ["Ta", 0.0572, 0.6475, 0.9164], ["O", 0.4505, 0.8411, 0.5809], ["O", 0.1395, 0.6266, 0.6666], ["O", 0.3074, 0.9955, 0.6977], ["O", 0.0771, 0.4164, 0.7291], ["O", 0.7542, 0.0012, 0.9504], ["O", 0.896, 0.1383, 0.6815], ["Ta", 0.2087, 0.437, 0.7656], ["O", 0.0688, 0.8435, 0.673], ["Y", 0.0393, 0.2268, 0.6459]]}, "definitions": "The barrier for holes is the channel's valence edge less the insulator's, and that for electrons is the insulator's conduction edge less the channel's. By our own rule, the glass's valence edge passes over one filled level for every 20 anions, which in oxides usually puts it 0.2 to 0.7 eV under the highest, and with nitrogen can put it further. Its conduction edge passes over up to as many empty levels that are spread over fewer than ten atoms.", "run_times": ["r²SCAN and HSE06 on the channel's crystal in our DFT code (8 atoms): 64 s on 16 vCPUs (AMD EPYC).", "melt, quench and vibrations of the glass with PET-MAD, 6 runs (96 atoms): 1,339 to 1,531 s each on 4 vCPUs (AMD EPYC).", "r²SCAN relaxation of the glass in our DFT code, 6 runs (96 atoms): 94 to 526 s each on 16 vCPUs (AMD EPYC, Intel Xeon).", "levels of the glass in our DFT code, once with HSE06 and twice with dielectric-dependent PBE0, 6 runs (96 atoms): 187 to 313 s each on 16 vCPUs (AMD EPYC, Intel Xeon).", "melt and quench of the insulator on the channel with PET-MAD, 10 runs (250 atoms): 611 to 1,445 s each on 16 vCPUs (AMD EPYC, Intel Xeon).", "r²SCAN relaxation of the stack in our DFT code, 10 runs (250 atoms): 317 to 1,042 s each on 16 vCPUs (AMD EPYC, Intel Xeon)."]}